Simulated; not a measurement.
{"formula": "Sc2Zr4Ti", "space_group": "R3m", "property": "electric field gradients and quadrupole couplings", "method": {"name": "r²SCAN", "program": "dft", "known_error": "In our tests on 74 crystals, none a known magnet or with a U, 83 quadrupole couplings lay typically 10% from the measured ones, but small ones can be far off, and in four salts with nearly degenerate d orbitals Fe's Mössbauer splittings were mostly 1.6 to 3 times too large."}, "notes": ["The gradients are for atoms at rest. Vzz is the tensor's principal value of largest size. A coupling is the size of eQVzz/h, for the isotope's tabulated quadrupole moment Q (Stone, IAEA, INDC(NDS)-0833, 2021). A site's number counts its element's sites in the structure's order.", "The gradients are those of the magnetic state, whose order, uneven filling of the orbitals or slight distortion can give a site a gradient or an asymmetry that the structure's symmetry forbids. Where it makes a site's atoms differ, the largest is given. An NQR line leaves out the hyperfine field of that order, which would split it."], "caution": "Some of these results are doubtful; see the notes after them.", "values": {"sites": {"Sc1": {"Vzz_1e21_V_per_m2": -0.58, "asymmetry": 0.0, "Vzz_axis": "along c", "isotope": "45Sc", "quadrupole_coupling_size_MHz": 3.1, "highest_NQR_line_MHz": 0.664}, "Sc2": {"Vzz_1e21_V_per_m2": 0.21, "asymmetry": 0.0, "Vzz_axis": "along c", "isotope": "45Sc", "quadrupole_coupling_size_MHz": 1.12, "highest_NQR_line_MHz": 0.239}, "Zr1": {"Vzz_1e21_V_per_m2": 5.84, "asymmetry": 0.0, "isotope": "91Zr", "quadrupole_coupling_size_MHz": 24.8, "highest_NQR_line_MHz": 7.45}, "Zr2": {"Vzz_1e21_V_per_m2": 5.29, "asymmetry": 0.0, "isotope": "91Zr", "quadrupole_coupling_size_MHz": 22.5, "highest_NQR_line_MHz": 6.75}, "Zr3": {"Vzz_1e21_V_per_m2": 4.59, "asymmetry": 0.0, "isotope": "91Zr", "quadrupole_coupling_size_MHz": 19.5, "highest_NQR_line_MHz": 5.86}, "Zr4": {"Vzz_1e21_V_per_m2": 5.38, "asymmetry": 0.0, "isotope": "91Zr", "quadrupole_coupling_size_MHz": 22.9, "highest_NQR_line_MHz": 6.87}, "Ti": {"Vzz_1e21_V_per_m2": 2.02, "asymmetry": 0.0, "isotope": "49Ti", "quadrupole_coupling_size_MHz": 12.1, "highest_NQR_line_MHz": 2.59}}}, "structure": {"cell": {"a": 3.22, "c": 53.632}, "sites": [["Sc", "3a", 0, 0, 0], ["Sc", "3a", 0, 0, 0.0974], ["Zr", "3a", 0, 0, 0.1947], ["Zr", "3a", 0, 0, 0.2826], ["Zr", "3a", 0, 0, 0.7158], ["Zr", "3a", 0, 0, 0.813], ["Ti", "3a", 0, 0, 0.9056]], "relaxed_in": "r²SCAN", "starting_structure": "a calculated one from the Alexandria database"}, "ground_state": {"method": "r²SCAN", "program": "dft", "energy_above_hull_meV_per_atom": 75, "magnetic_order": "ferromagnetic", "kind_of_order_is_decided_in_this_method": false}, "notes_on_the_results": {"notes": ["At Zr1, Zr2, Zr3, Zr4 and Ti, a coarser mesh of k-points may change the gradient by up to a quarter, or by 0.04 × 10²¹ V/m² where it is small.", "The remaining notes are on the crystal's structure and ground state.", "The magnetic order is undecided, since the lowest states are too close to rank with confidence. DFT often gives a metal weak moments that the real one lacks, so this one's may not be real."]}, "run_times": {"this_property": ["r²SCAN single point with electric field gradients, 2 runs (7 atoms, spin-polarised): 60 s (1,323 k-points) and 2.7 min (2,704 k-points) on 16 vCPUs."]}}